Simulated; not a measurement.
{"formula": "Ge(TeO3)2", "space_group": "P2_1/c", "property": "point defect", "of": {"defect": "O vacancy", "site": ["O", "4e", 0.1867, 0.0877, 0.2383]}, "method": {"name": "r²SCAN supercell at one k-point, searched from several starting structures in PBEsol, corrected for its size, and set against HSE06's band edges", "program": "VASP 6.6.1, with our DFT code for the band edges and the permittivity, and pydefect 0.10.1 for the correction", "known_error": "Seven anion vacancies' levels were 0.6 eV from measured ones on average; formation energies were 0.5 eV off for Schottky and Frenkel pairs, nearly all in halides, and a like calculation of neutral oxygen vacancies was 0.8 eV off."}, "notes": ["The remaining notes are on the crystal's structure and ground state.", "The gap in r²SCAN is typically 20 to 30% too narrow, by our tests."], "caution": "Some of these results are doubtful; see the notes after them.", "values": {"host_band_gap_eV": 5.38, "stable_charges": [2, 1, 0], "further_charges_may_be_stable": true, "transition_levels": [{"charges": "+2/+1", "above_valence_band_eV": 2.15, "below_conduction_band_eV": 3.23}, {"charges": "+1/0", "above_valence_band_eV": 2.4, "below_conduction_band_eV": 2.98}], "formation_energy_with_fermi_level_at_valence_band_top_eV": {"+2": -2.81, "+1": -0.66, "0": 1.74}, "formation_energy_with_fermi_level_in_mid_gap_eV": 1.74, "growth_for_these_energies": {"favours_the_defect": "most", "chemical_potentials_from_elements_at_0_K_eV": {"O": -1.61}, "in_equilibrium_with": ["elemental Te", "solid GeO₂ from the Materials Project"]}, "opposite_growth": {"chemical_potentials_from_elements_at_0_K_eV": {"O": -1.1}, "in_equilibrium_with": ["O₂ gas at 1000 K and 1 bar"], "adds_to_formation_energy_eV": 0.51}, "unpaired_electrons": {"+2": 0, "+1": 1, "0": 0}, "capture_of_a_carrier": {"charge_before": 1, "captures": "electron", "zero_phonon_line_eV": 2.98, "relaxation_energy_eV": 0.99, "mean_phonon_energy_meV": 48, "huang_rhys_factor": 20.3, "classical_barrier_to_nonradiative_capture_eV": 1.01, "emission_peak_if_radiative_eV": 1.99, "emission_width_at_300_K_eV": 0.6}}, "structure": {"cell": {"a": 5.249, "b": 7.129, "c": 8.955, "beta": 124.51}, "sites": [["Ge", "2a", 0, 0, 0], ["Te", "4e", 0.3, 0.1565, 0.7804], ["O", "4e", 0.1867, 0.0877, 0.2383], ["O", "4e", 0.2742, 0.7076, 0.588], ["O", "4e", 0.2882, 0.1477, 0.9887]], "relaxed_in": "r²SCAN", "starting_structure": "a measured one from the Crystallography Open Database"}, "ground_state": {"method": "r²SCAN", "program": "our DFT code", "energy_above_hull_meV_per_atom": 0, "magnetic_order": "none"}, "notes_on_the_results": {"notes": ["Charges from +2 to −4 were calculated, in a supercell of 72 atoms whose images lie 10.5 Å apart. There, at one mean-value k-point, away from Γ, VASP relaxed 25 defect structures with PBEsol, and then, with r²SCAN, the best at each charge that the defect held. A relaxation stops, often at its first step in the second functional, once it is predicted to gain under 4 meV more in the first or 8 meV in the second, and that gain is counted. One that runs out of steps may have up to 50 meV left. The size correction (after Kumagai and Oba) uses a static permittivity of 7.6 to 9.2 by axis. Of three sites it is on the one that is lowest at a charge of +2, by 0.04 and 0.09 eV in PBEsol. Its other charges were started only there, and on another site its levels may differ.", "Aligned by the mean electrostatic potential, HSE06's valence-band top lies 0.62 eV below r²SCAN's, and its conduction-band bottom 0.30 eV above r²SCAN's, whose gap is 4.46 eV with the supercell's settings. These values leave out spin–orbit coupling, which narrows the ground state's gap by 0.09 eV. Unless it is said below, a deep level stays put while those edges move, so its depth changes by that edge's shift.", "At a charge of +2, its nearest Ge (at first 1.88 Å away) moves about 0.25 Å outwards, and its nearest Te (at first 1.89 Å away) moves about 0.75 Å outwards. At a charge of +1, with one unpaired electron and 61% of the atoms' spin on one Te, its nearest Ge (at first 1.88 Å away) moves about 0.25 Å outwards, and its nearest Te (at first 1.89 Å away) moves about 0.1 Å outwards. At a charge of 0, its nearest Ge (at first 1.88 Å away) moves about 0.05 Å inwards, and its nearest Te (at first 1.89 Å away) moves about 0.15 Å inwards. At a charge of −2, its nearest Ge (at first 1.88 Å away) moves by under 0.05 Å on average, and its nearest Te (at first 1.89 Å away) moves about 0.8 Å inwards. At a charge of −4, one Te atom nearby moves 1.8 Å, into the empty site, and then has 1 Ge at 2.51 Å, 2 O at 2.90 to 3.00 Å and 1 Te at 3.07 Å.", "At a charge of +1 the defect can capture an electron from the conduction-band bottom, which frees 2.98 eV. The atoms then move, by 5.4 amu^½ Å in mass-weighted distance, and give 0.99 eV to phonons, so the emission peaks at 1.99 eV. Of that relaxation, 0.27 eV is the correction for the cell's size, mostly for the ions' polarisation beyond it. The motion and its forces are only those within the cell. By the forces that set off that motion, the phonons' mean energy is 48 meV, and so the Huang–Rhys factor is 20. That makes the band 0.51 eV wide at half its height in the cold, and 0.60 eV at 300 K. The two states' parabolas cross 1.0 eV up, which is the classical barrier to capture without light. Any error in HSE06's gap passes into these energies. Stiff modes rule the phonons' mean energy, so the Huang–Rhys factor is a lower bound. The electron is taken from its band's edge, though by this method it first traps itself in this crystal, by 0.77 eV, which would lower the zero-phonon line by as much. In our tests in GaN, this method's emission peaks were 0.15 to 0.9 eV too low.", "At a charge of −4 the defect has more electrons than its kind usually holds. The extra electrons may be trapped on the host's atoms beside it, and no run shows whether they would be lower if trapped far away.", "At a charge of −2, but for the move of the conduction-band bottom to HSE06's, electrons are bound hardly more deeply than in the perfect crystal, if at all, and may lie on the host. So that charge isn't counted. At a charge of −4, but for the move of the conduction-band bottom to HSE06's, electrons are bound hardly more deeply than in the perfect crystal, if at all, and may lie on the host. So that charge isn't counted. Whether a charge more negative than 0 is stable isn't known, since that turns on an energy that this method can't give.", "These numbers aren't settled, and are only for information. With the Fermi level at the valence-band top, the formation energy came out at 6.18 eV at a charge of −1, 10.10 eV at −2, 15.11 eV at −3 and 19.56 eV at −4. Counted from the valence-band top, the runs put the level (0/−2) at 4.18 eV and the level (−2/−4) at 4.73 eV.", "O₂ is taken as no richer than at 1000 K and 1 bar, and all else is at 0 K. With the Fermi level less than 1.40 eV above the valence-band top its energy is below zero, so it would form until it had pushed the Fermi level back.", "At a charge of −4 it has in effect become Te on O's site beside a vacancy of Te. No barrier to that change was calculated, so a plain vacancy may persist, with other levels. Only the nearest neighbours are listed, so longer bonds may be left out. HSE06 often makes so wide a gap too narrow, by a few tenths of an eV or, in the widest, by over 2 eV, so levels may lie further from one edge or both than is given, and one just inside the true gap may be missed. The edges' error also passes into the formation energies of charged states, and of those with a shallow or localised carrier."]}, "run_times": {"this_property": ["Our DFT code, r²SCAN single point (18 atoms, 36 k-points): 9 s on 4 vCPUs (AMD EPYC).", "Our DFT code, HSE06 single point with band energies (18 atoms, 24 k-points, bands at 4 k-points): 73 s on 16 vCPUs (AMD EPYC).", "Our DFT code, r²SCAN single point with band energies (18 atoms, 64 k-points, bands at 4 k-points): 19 s on 4 vCPUs (AMD EPYC).", "Our DFT code, r²SCAN DFPT Γ-point phonons, permittivity and Born charges with their ground state (18 atoms, 36 k-points, further k-points of its own for the field's response): 38 s on 16 vCPUs (AMD EPYC).", "pydefect, finite-size charge corrections, 28 runs: 2 to 3 s each on 4 vCPUs (AMD EPYC), summing to 74 s.", "Its runs, timed or not, include those on the perfect crystal, and any on an element, but not those behind its hull of competing phases."]}}